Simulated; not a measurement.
{"material": "amorphous Al₀.₇Ta₀.₃O₁.₅₄N₀.₁₇ on GaN", "family": "amorphous insulators on GaN and silicon carbide", "design": {"channel": "GaN", "host": "Al", "guest": "Ta", "share": 0.3, "nitrogen": 0.1}, "what": "one cell of amorphous Al₀.₇Ta₀.₃O₁.₅₄N₀.₁₇", "formula": "Al30Ta13N7O67", "method": "Quenched from the melt with the learned potential PET-MAD, which also gave the vibrations, and relaxed with its cell in r²SCAN (our DFT code). The gap with vibrations is from one snapshot, so its difference from the gap at rest is noisy. A gap is at Γ. It passes over one filled level for every 20 anions, and up to as many empty ones that are spread over fewer than ten atoms. The number of empty levels that are passed over is 2 in r²SCAN, 1 in HSE06, and in dielectric-dependent PBE0 1 at rest and 0 in the snapshot. So those four gaps may not all end on the same level. With no empty level passed over in each, and the same filled ones, the gaps would be 3.47, 4.55, 5.94 and 5.64 eV. Our DFT code is version 0.2.0, and VASP is version 6.6.1, in our patched build r10. PET-MAD gives forces in two ways, as the gradient of its energy and by a quicker direct prediction, which needn't agree with it. This cell was quenched with the gradient, and the glasses in the method's own check against measurements with the direct forces. The optical permittivity is from r²SCAN in VASP.", "check_against_measurements": {"summary": "Barriers for holes were compared with 18 photoemission values from three groups, mostly of simple oxides on GaN. A change of insulator within one group's values was 0.63 eV off, against 1.03 eV for predicting no change, but among the metal oxides alone it was hardly better than predicting no change. Barriers for electrons failed the same check (1.6 eV off, no better than no change), and oxynitrides, the interface's own dipole and the other properties are unchecked.", "properties": {"barrier for holes": {"bar": "missed, with an error in a change of 0.63 eV, where 0.5 was allowed and predicting no change gives 1.03", "least_change_taken_as_resolved": "0.65 eV"}}, "failed": {"barrier for electrons": "an error in a change of 1.63 eV, against a bar of 0.50 and 1.60 for predicting no change"}}, "known_limit": "Against 12 measured cases on GaN and SiC, ten of this method's conduction edges were within about 0.8 eV, as often high as low. MgO's was about 3 eV too low, and that of an oxide of Al and Ti 1.5 eV too high. So a change in the barrier for electrons between insulators was no better than predicting none.", "caveats": ["By our own rule, a cell is partly crystallised if its cations' strongest Bragg peak is over half a perfect crystal's. Glassy ones have 0.15 to 0.4 of it, and some lie between.", "The hybrid's gaps of these glasses can miss those of real films by about 2 eV either way. Silica's is 9.9 eV against a measured 8.9 (Afanas'ev and Stesmans, 2000), and MgO's barriers on GaN are 2.3 eV for holes and 0.1 for electrons, against a measured 1.2 and 2.8 (Supardan and colleagues, 2019)."], "quench_ps": 13.8, "partly_crystallised": false, "density_g_cm3": 4.5, "optical_permittivity_zz": 3.118, "gap_ev": {"r2scan": 3.86, "hse06": 4.862, "dielectric_dependent_pbe0": 6.265, "dielectric_dependent_pbe0_with_vibrations": 5.642}, "cations": {"Al": {"anions_around": 4.3, "median_bond_angstrom": 1.789}, "Ta": {"anions_around": 5.385, "median_bond_angstrom": 1.992}}, "largest_force_left_ev_angstrom": 0.031, "structure_from_learned_potential": {"lattice_angstrom": [[11.695, 0.0, 0.0], [0.0, 11.695, 0.0], [0.0, 0.0, 11.695]], "sites_fractional": [["O", 0.8705, 0.0409, 0.7856], ["Al", 0.2501, 0.0612, 0.6129], ["O", 0.4614, 0.5139, 0.8826], ["O", 0.2103, 0.4795, 0.0841], ["Al", 0.5773, 0.7865, 0.8592], ["O", 0.288, 0.6917, 0.9569], ["Al", 0.4926, 0.3734, 0.1236], ["O", 0.8799, 0.772, 0.9807], ["O", 0.8512, 0.7798, 0.4357], ["Al", 0.6245, 0.7927, 0.4952], ["O", 0.333, 0.1567, 0.6841], ["O", 0.3832, 0.3097, 0.4823], ["N", 0.3148, 0.5235, 0.3157], ["O", 0.8068, 0.0176, 0.3216], ["O", 0.7109, 0.3654, 0.3523], ["O", 0.8878, 0.2319, 0.3201], ["O", 0.1317, 0.9102, 0.1213], ["O", 0.1244, 0.8807, 0.363], ["Al", 0.9364, 0.0919, 0.3442], ["Al", 0.5981, 0.0066, 0.8857], ["O", 0.2803, 0.0886, 0.9534], ["O", 0.5632, 0.2899, 0.5898], ["O", 0.3515, 0.4068, 0.699], ["O", 0.467, 0.024, 0.8306], ["O", 0.8118, 0.565, 0.394], ["Al", 0.2347, 0.497, 0.6778], ["Ta", 0.6245, 0.4938, 0.9084], ["O", 0.6339, 0.1705, 0.3742], ["Al", 0.2296, 0.3351, 0.0395], ["Al", 0.0848, 0.3341, 0.8294], ["O", 0.2926, 0.6421, 0.6977], ["Al", 0.3754, 0.1359, 0.8378], ["O", 0.0598, 0.6729, 0.873], ["Al", 0.3613, 0.3846, 0.8599], ["Ta", 0.5294, 0.8481, 0.1427], ["O", 0.0064, 0.2018, 0.82], ["O", 0.4855, 0.3125, 0.2622], ["Al", 0.8012, 0.9175, 0.7428], ["O", 0.0515, 0.9279, 0.8637], ["Ta", 0.0748, 0.7912, 0.228], ["O", 0.71, 0.6855, 0.5815], ["O", 0.9628, 0.3789, 0.4753], ["O", 0.2505, 0.5103, 0.8519], ["Ta", 0.7722, 0.6736, 0.0345], ["O", 0.6571, 0.442, 0.7688], ["Ta", 0.4745, 0.5864, 0.3018], ["O", 0.1415, 0.6666, 0.3253], ["Al", 0.8424, 0.1901, 0.8171], ["N", 0.6259, 0.6916, 0.3715], ["Al", 0.4211, 0.2837, 0.6506], ["Al", 0.6897, 0.3465, 0.6549], ["O", 0.686, 0.1211, 0.9129], ["O", 0.6658, 0.927, 0.4444], ["O", 0.7033, 0.1934, 0.1492], ["N", 0.9201, 0.7867, 0.2339], ["Al", 0.8231, 0.9314, 0.4548], ["Al", 0.3632, 0.6318, 0.8387], ["O", 0.4527, 0.7463, 0.787], ["O", 0.0285, 0.8026, 0.5767], ["O", 0.2135, 0.0731, 0.467], ["O", 0.5665, 0.9693, 0.2315], ["O", 0.7932, 0.5128, 0.9715], ["Al", 0.6724, 0.5682, 0.4794], ["Ta", 0.1062, 0.9247, 0.5153], ["O", 0.074, 0.454, 0.2696], ["N", 0.6419, 0.6612, 0.9281], ["O", 0.5226, 0.5164, 0.1689], ["Ta", 0.365, 0.7781, 0.6211], ["O", 0.3438, 0.7026, 0.4803], ["O", 0.9517, 0.5865, 0.599], ["Al", 0.2037, 0.1378, 0.3338], ["Al", 0.7005, 0.233, 0.0102], ["Al", 0.9834, 0.7991, 0.8714], ["N", 0.1917, 0.4962, 0.52], ["O", 0.4507, 0.7348, 0.2236], ["O", 0.0637, 0.1228, 0.2789], ["O", 0.9179, 0.3537, 0.1378], ["O", 0.5703, 0.8821, 0.9838], ["O", 0.45, 0.2666, 0.8183], ["Al", 0.0258, 0.0502, 0.7853], ["Ta", 0.5402, 0.3267, 0.4127], ["Al", 0.6532, 0.0285, 0.3369], ["Ta", 0.1609, 0.5974, 0.9673], ["O", 0.2223, 0.3032, 0.8889], ["O", 0.6083, 0.3621, 0.0161], ["O", 0.6841, 0.765, 0.1498], ["Ta", 0.8778, 0.7249, 0.5975], ["O", 0.5095, 0.8257, 0.5803], ["N", 0.2611, 0.9008, 0.6028], ["O", 0.2874, 0.0896, 0.2175], ["O", 0.8237, 0.2856, 0.9378], ["O", 0.0989, 0.4153, 0.7016], ["O", 0.1032, 0.0468, 0.6558], ["O", 0.0298, 0.4333, 0.9324], ["Al", 0.0409, 0.4627, 0.5664], ["Al", 0.177, 0.5492, 0.2188], ["Al", 0.237, 0.6142, 0.4285], ["Ta", 0.2594, 0.0047, 0.0883], ["O", 0.1912, 0.2862, 0.3476], ["O", 0.8099, 0.8988, 0.5997], ["O", 0.3798, 0.3431, 0.0309], ["O", 0.7864, 0.2492, 0.6973], ["N", 0.5377, 0.4912, 0.429], ["O", 0.1145, 0.6628, 0.1183], ["O", 0.38, 0.9058, 0.0927], ["Al", 0.2688, 0.3932, 0.4179], ["Al", 0.741, 0.2388, 0.2809], ["O", 0.8099, 0.5901, 0.1715], ["O", 0.9608, 0.008, 0.4684], ["Al", 0.8992, 0.4023, 0.9987], ["Ta", 0.0335, 0.3048, 0.2383], ["Al", 0.8282, 0.4181, 0.436], ["Ta", 0.7857, 0.6951, 0.2944], ["O", 0.8789, 0.7823, 0.7576], ["O", 0.1313, 0.2597, 0.1187], ["O", 0.7364, 0.4473, 0.5547], ["O", 0.6663, 0.8966, 0.7997]]}, "structure_after_r2scan": {"lattice_angstrom": [[11.563, -0.162, -0.055], [-0.162, 11.82, 0.09], [-0.055, 0.09, 11.698]], "sites_fractional": [["O", 0.8694, 0.0412, 0.7811], ["Al", 0.2505, 0.0631, 0.6117], ["O", 0.4633, 0.514, 0.881], ["O", 0.2107, 0.4805, 0.0864], ["Al", 0.5798, 0.7858, 0.8604], ["O", 0.2919, 0.6868, 0.9585], ["Al", 0.4944, 0.3719, 0.1246], ["O", 0.883, 0.7767, 0.9815], ["O", 0.8468, 0.7786, 0.436], ["Al", 0.6235, 0.7884, 0.4972], ["O", 0.335, 0.1575, 0.6848], ["O", 0.3806, 0.3121, 0.4839], ["N", 0.3143, 0.5246, 0.318], ["O", 0.8038, 0.0158, 0.3213], ["O", 0.7116, 0.3597, 0.3541], ["O", 0.8881, 0.2271, 0.3188], ["O", 0.1334, 0.9073, 0.1179], ["O", 0.1292, 0.8776, 0.3606], ["Al", 0.9363, 0.0892, 0.3415], ["Al", 0.6051, 0.0054, 0.8852], ["O", 0.2824, 0.0908, 0.9513], ["O", 0.562, 0.2908, 0.592], ["O", 0.3495, 0.4067, 0.6996], ["O", 0.473, 0.0294, 0.8329], ["O", 0.8077, 0.5652, 0.3937], ["Al", 0.2338, 0.4964, 0.6785], ["Ta", 0.6274, 0.4937, 0.9089], ["O", 0.6303, 0.1655, 0.3755], ["Al", 0.2278, 0.339, 0.0401], ["Al", 0.0814, 0.3352, 0.831], ["O", 0.2926, 0.641, 0.6968], ["Al", 0.3797, 0.1366, 0.8373], ["O", 0.0618, 0.6783, 0.8746], ["Al", 0.3609, 0.3845, 0.8606], ["Ta", 0.5291, 0.8469, 0.1403], ["O", 0.0044, 0.2018, 0.8224], ["O", 0.4832, 0.3103, 0.2632], ["Al", 0.8037, 0.9154, 0.7405], ["O", 0.0533, 0.9329, 0.8614], ["Ta", 0.0781, 0.7884, 0.2257], ["O", 0.7078, 0.6815, 0.5837], ["O", 0.9581, 0.3797, 0.4777], ["O", 0.2501, 0.5105, 0.8515], ["Ta", 0.7743, 0.6761, 0.0363], ["O", 0.66, 0.4437, 0.7701], ["Ta", 0.4766, 0.5836, 0.2971], ["O", 0.1418, 0.6643, 0.3229], ["Al", 0.8375, 0.1861, 0.8218], ["N", 0.6215, 0.6905, 0.3728], ["Al", 0.4194, 0.2869, 0.6523], ["Al", 0.6902, 0.3476, 0.659], ["O", 0.6963, 0.1206, 0.9143], ["O", 0.6635, 0.9233, 0.4464], ["O", 0.6989, 0.1948, 0.15], ["N", 0.9215, 0.7844, 0.2334], ["Al", 0.8227, 0.9283, 0.4535], ["Al", 0.3639, 0.6298, 0.8395], ["O", 0.4519, 0.7476, 0.7903], ["O", 0.0304, 0.8015, 0.5745], ["O", 0.2179, 0.0737, 0.4637], ["O", 0.567, 0.964, 0.2318], ["O", 0.7959, 0.5173, 0.9725], ["Al", 0.6709, 0.5678, 0.4805], ["Ta", 0.1101, 0.9236, 0.5107], ["O", 0.0731, 0.452, 0.2721], ["N", 0.6436, 0.6612, 0.9284], ["O", 0.5239, 0.5142, 0.1658], ["Ta", 0.363, 0.7802, 0.6237], ["O", 0.3356, 0.7113, 0.4825], ["O", 0.951, 0.5872, 0.5992], ["Al", 0.2056, 0.1398, 0.3302], ["Al", 0.7019, 0.2346, 0.0107], ["Al", 0.9869, 0.8025, 0.8722], ["N", 0.1908, 0.4953, 0.5203], ["O", 0.4489, 0.7289, 0.2159], ["O", 0.0638, 0.1224, 0.2756], ["O", 0.9152, 0.3575, 0.1382], ["O", 0.574, 0.8811, 0.9829], ["O", 0.4508, 0.2703, 0.8203], ["Al", 0.0258, 0.0546, 0.7821], ["Ta", 0.5392, 0.3242, 0.414], ["Al", 0.6495, 0.0253, 0.3399], ["Ta", 0.1595, 0.5951, 0.9663], ["O", 0.2194, 0.3065, 0.8909], ["O", 0.6095, 0.3613, 0.0166], ["O", 0.6851, 0.7646, 0.1503], ["Ta", 0.8787, 0.7239, 0.5991], ["O", 0.5116, 0.8222, 0.5846], ["N", 0.2625, 0.9049, 0.6047], ["O", 0.2886, 0.0915, 0.2148], ["O", 0.824, 0.2904, 0.9365], ["O", 0.0949, 0.4163, 0.7029], ["O", 0.103, 0.0485, 0.6526], ["O", 0.0311, 0.4367, 0.9318], ["Al", 0.0378, 0.464, 0.5676], ["Al", 0.175, 0.5498, 0.2181], ["Al", 0.2373, 0.6139, 0.428], ["Ta", 0.2606, 0.0068, 0.0864], ["O", 0.1916, 0.2862, 0.345], ["O", 0.8123, 0.8949, 0.5984], ["O", 0.3791, 0.3453, 0.0319], ["O", 0.7835, 0.2495, 0.702], ["N", 0.5401, 0.4869, 0.4234], ["O", 0.1118, 0.6595, 0.1164], ["O", 0.3817, 0.9103, 0.0929], ["Al", 0.2656, 0.3948, 0.4187], ["Al", 0.7389, 0.2357, 0.283], ["O", 0.8071, 0.591, 0.1736], ["O", 0.9642, 0.0036, 0.4634], ["Al", 0.8986, 0.4066, 0.9986], ["Ta", 0.0316, 0.3044, 0.2373], ["Al", 0.825, 0.4213, 0.4377], ["Ta", 0.7835, 0.6953, 0.2939], ["O", 0.8805, 0.7821, 0.7578], ["O", 0.1263, 0.2622, 0.1165], ["O", 0.7345, 0.4478, 0.5559], ["O", 0.6677, 0.8972, 0.7988]]}, "run_times": ["r²SCAN and HSE06 on the channel's crystal in our DFT code (4 atoms): 11 s on 16 vCPUs (Intel Xeon).", "melt and quench of the insulator on the channel with PET-MAD, 10 runs (296 atoms): 775 to 1,943 s each on 16 vCPUs (AMD EPYC, Intel Xeon).", "r²SCAN relaxation of the stack in our DFT code, 10 runs (386 atoms): 310 to 658 s each on 16 vCPUs (AMD EPYC, Intel Xeon).", "melt, quench and vibrations of the glass with PET-MAD, on its energy's gradient, 6 runs (117 atoms): 4,032 to 4,172 s each on 4 vCPUs (AMD EPYC).", "r²SCAN relaxation of the glass in our DFT code, 6 runs (117 atoms): 102 to 242 s each on 16 vCPUs (AMD EPYC, Intel Xeon).", "levels of the glass in our DFT code, once with HSE06 and twice with dielectric-dependent PBE0, 6 runs (117 atoms): 168 to 383 s each on 16 vCPUs (AMD EPYC, Intel Xeon)."]}